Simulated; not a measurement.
{"formula": "Ca2Pt7Ga12", "space_group": "P-6", "property": "relaxed structure and formation energy", "method": {"name": "r²SCAN", "program": "our DFT code", "known_error": "On alloys and other crystals with few anions or none in our tests, it missed measured formation enthalpies by 0.05 eV per atom and volumes by 1.5% on average. Its competing phases and elements may have used any of our builds. Put on one zero, their energies agreed within 0.13 meV per atom in nine of ten, but about one magnetic run in fifty ended in another state."}, "notes": ["A learned potential took the relaxation's first steps, and DFT finished it. No distortion of lower symmetry was looked for, except any that an order of spins or orbitals brings, so the crystal may be unstable against one.", "The values with spin–orbit coupling rest on a further run, with no atom moved. All the others leave it out. In our tests on six compounds, our DFT code and VASP differed by 0.01 eV per atom on average in the coupling's effect on the formation energy.", "The hull is built from a list of measured and predicted phases of these elements, in the same method. Most of those were relaxed by a learned potential and then loosely by DFT, which in a few left the potential's cell as it was.", "In our tests the cohesive energies of 22 transition metals missed by 0.4 eV per atom on average, and a compound carries its elements' errors in proportion.", "The states at the Fermi level are averaged over about 0.1 eV.", "A label such as Ca1 counts that element's sites, in the structure's order.", "The formation energy is relative to fcc Ca, fcc Pt and α-Ga.", "Our list of phases has no other structure of this formula, so none was compared."], "values": {"formation_energy_eV_per_atom": -0.745, "energy_above_hull_meV_per_atom": 18, "cohesive_energy_eV_per_atom": 4.46, "band_gap_eV": 0.0, "states_at_fermi_level_per_eV_per_atom": 0.25, "unenhanced_sommerfeld_coefficient_mJ_per_K2_per_mol_of_atoms": 0.58, "density_g_per_cm3": 10.57, "volume_Å3_per_atom": 17.08, "magnetic_order": "none", "formation_energy_with_spin_orbit_eV_per_atom": -0.726, "band_gap_with_spin_orbit_eV": 0.0, "states_at_fermi_level_with_spin_orbit_per_eV_per_atom": 0.26, "dimensions_of_bonding": 3, "is_polar": false, "nearest_neighbours_Å": {"Pt–Ga": 2.5, "Ca–Ga": 3.16, "Ca–Pt": 3.16}, "neighbours": {"Ca1": "6 Pt at 3.16 Å and 12 Ga (3 at 3.23, 6 at 3.40 and 3 at 3.49 Å)", "Ca2": "9 Ga (6 at 3.16 and 3 at 3.57 Å) and 6 Pt at 3.39 Å", "Pt1": "9 Ga (3 at 2.58 and 6 at 2.76 Å)", "Pt2": "7 Ga at 2.55 to 2.67 Å, 1 Pt at 3.23 Å and 2 Ca at 3.39 Å [1 more Ga at 3.35 Å]", "Pt3": "7 Ga at 2.50 to 2.64 Å and 2 Ca at 3.16 Å", "Ga1": "4 Pt (1 at 2.56, 1 at 2.59 and 2 at 2.60 Å), 3 Ga (2 at 2.85 and 1 at 2.86 Å) and 3 Ca (2 at 3.16 and 1 at 3.49 Å) [2 more Ga at 3.45 Å]", "Ga2": "4 Pt (3 at 2.55 and 1 at 2.58 Å), 5 Ga (2 at 2.77 and 3 at 2.86 Å) and 1 Ca at 3.23 Å", "Ga3": "4 Pt (1 at 2.50, 1 at 2.64 and 2 at 2.67 Å), 5 Ga (2 at 2.77, 2 at 2.85 and 1 at 2.88 Å) and 3 Ca (2 at 3.40 and 1 at 3.57 Å)", "Ga4": "5 Pt (1 at 2.56, 2 at 2.59 and 2 at 2.76 Å) and 7 Ga (3 at 2.86 to 2.88 and 4 at 3.22 to 3.31 Å)"}, "lowest_mixture_of_other_formulas": [{"formula": "CaPt3Ga5", "space_group": "Pnma", "share_of_atoms": 0.857, "formation_energy_eV_per_atom": -0.785, "structure_is_by_analogy": true}, {"formula": "PtGa2", "space_group": "Fm-3m", "share_of_atoms": 0.143, "formation_energy_eV_per_atom": -0.63, "structure_is_from": "the Materials Project"}], "energy_above_that_mixture_meV_per_atom": 18}, "structure": {"cell": {"a": 10.067, "c": 4.086}, "sites": [["Ca", "1a", 0, 0, 0], ["Ca", "1d", "1/3", "2/3", 0.5], ["Pt", "1e", "2/3", "1/3", 0], ["Pt", "3j", 0.0303, 0.4548, 0], ["Pt", "3k", 0.244, 0.2334, 0.5], ["Ga", "3j", 0.1456, 0.7494, 0], ["Ga", "3j", 0.3709, 0.1922, 0], ["Ga", "3k", 0.022, 0.2799, 0.5], ["Ga", "3k", 0.5351, 0.4132, 0.5]], "relaxed_in": "r²SCAN", "before_relaxation": {"source": "a calculated one from the Alexandria database", "space_group": "P-6", "cell": {"a": 10.185, "c": 4.116}, "sites": [["Ca", "1a", 0, 0, 0], ["Ca", "1d", "1/3", "2/3", 0.5], ["Pt", "1e", "2/3", "1/3", 0], ["Pt", "3j", 0.0325, 0.4551, 0], ["Pt", "3k", 0.2439, 0.2321, 0.5], ["Ga", "3j", 0.1438, 0.747, 0], ["Ga", "3j", 0.3707, 0.1907, 0], ["Ga", "3k", 0.0236, 0.2805, 0.5], ["Ga", "3k", 0.5354, 0.4137, 0.5]]}}, "notes_on_the_results": {"notes": ["The relaxed crystal is itself among the listed phases, one from Alexandria.", "No lower state came from starting with parallel spins."]}, "run_times": {"relaxation_and_ground_state": ["The learned potential PET-MAD, first guess at the structure, which DFT may not use (21 atoms): 6 s on 4 vCPUs (AMD EPYC).", "Our DFT code, r²SCAN single point, 2 runs (21 atoms): 49 s (144 k-points, light settings) and 58 s (54 k-points, spin-polarised) on 4 vCPUs (Intel Xeon).", "Our DFT code, r²SCAN single point, 3 runs (21 atoms): from 23 s (144 k-points, spin-polarised, light settings) to 24 s (300 k-points) on 16 vCPUs (Intel Xeon), summing to 70 s.", "Our DFT code, r²SCAN relaxation (21 atoms, 144 k-points, 6 steps): 31 s on 16 vCPUs (Intel Xeon).", "Our DFT code, r²SCAN single point with band energies (21 atoms, 160 k-points, bands at 109 k-points): 80 s on 16 vCPUs (Intel Xeon).", "Our DFT code, r²SCAN single point with density of states (21 atoms, 63 k-points, 504-point k-mesh for the density of states): 13 s on 16 vCPUs (AMD EPYC).", "Our DFT code, r²SCAN+SOC single point with density of states (21 atoms, 63 k-points, 504-point k-mesh for the density of states): 2.2 min on 16 vCPUs (Intel Xeon).", "Together these used 95 vCPU-minutes."]}}